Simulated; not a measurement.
{"formula": "Pt4Cu5Ge", "space_group": "P-1", "property": "Bader charges", "method": {"name": "r²SCAN, with Bader's analysis of the density", "program": "our DFT code", "known_error": "In our tests on over 100 crystals, our DFT code's and VASP's mean charges of an element differed by 0.01 e in the median, and by about 0.3 e at most, in perchlorates, where our DFT code's match a calculation with all the electrons."}, "notes": ["Sites are numbered by element in the order of the structure's list, and are given only where an element's atoms differ by 0.05 e or more.", "A Bader charge is not an oxidation state: in a salt it's usually smaller, and in an alloy it also counts how the atoms share the space.", "Our own script averages the atoms' charges, and gives any maximum of the density on a bond between two like atoms of a non-metal or metalloid to those atoms.", "Electrons between the atoms, as in an electride, count as an atom's unless the density has a maximum there.", "The values leave out spin–orbit coupling."], "values": {"mean_charges_e": {"Pt": -0.55, "Cu": 0.3, "Ge": 0.67}, "charges_of_unlike_sites_e": {"Cu1": 0.22, "Cu2": 0.34, "Cu3": 0.31}, "mean_basin_volumes_Å3": {"Pt": 17.3, "Cu": 10.5, "Ge": 11.8}}, "structure": {"cell": {"a": 4.454, "b": 5.304, "c": 6.107, "alpha": 75.86, "beta": 74.29, "gamma": 79.17}, "sites": [["Pt", "2i", 0.1804, 0.789, 0.6139], ["Pt", "2i", 0.3774, 0.6044, 0.1973], ["Cu", "1a", 0, 0, 0], ["Cu", "2i", 0.2196, 0.2825, 0.5989], ["Cu", "2i", 0.4144, 0.0839, 0.2031], ["Ge", "1c", 0, 0.5, 0]], "relaxed_in": "r²SCAN", "starting_structure": "a calculated one from the Alexandria database"}, "ground_state": {"method": "r²SCAN", "program": "our DFT code", "energy_above_hull_meV_per_atom": 6, "magnetic_order": "none"}, "run_times": {"this_property": ["Our DFT code, r²SCAN single point with Bader charges (10 atoms, 672 k-points): 34 s on 16 vCPUs (AMD EPYC)."]}}